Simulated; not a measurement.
{"formula": "ZnCr2S4", "space_group": "Fd-3m", "property": "a first look at the phonon spectrum and its stability", "method": {"name": "harmonic phonons in a learned potential, starting from the crystal as relaxed in r²SCAN", "program": "the learned potential PET-OMat", "settings": {"potential": "PET-OMat"}, "run_in": "PET-OMat", "by_quantity": ["standard entropy: PET-OMat, harmonic, on a structure that the potential relaxed and DFT didn't, at 298 K", "heat capacity: PET-OMat, harmonic, at constant volume, on a structure that the potential relaxed and DFT didn't, at 298 K", "highest phonon at Γ without LO–TO splitting: PET-OMat, harmonic, on a structure that the potential relaxed and DFT didn't"], "in_general": "The potential, and not DFT, relaxes the crystal. Force constants come from moving each atom in a supercell. A potential has no electric fields or spins, so the LO–TO splitting is missing. In PET-MAD, 14 of 217 non-magnetic crystals known at room temperature have imaginary modes, and nine in ten of the stable ones' entropies lie within 8% of measured ones (CRC Handbook; Robie and Hemingway, 1995). The potential gives the forces, and no DFT is run. Our own scripts relax the crystal, and find the force constants and frequencies at the calculated wavevectors. phonopy interpolates, and the scripts sum over its modes."}, "notes": ["Dispersion: every mode's frequency in cm⁻¹ along three lines from Γ, in the reciprocal axes of the conventional cell, up to the wave that doubles the primitive cell. A point with * is interpolated."], "values": {"has_no_imaginary_phonon_by_a_learned_potential": true, "lowest_optical_phonon_at_Γ_(negative_if_imaginary)_by_a_learned_potential_in_cm⁻¹": 115, "highest_phonon_at_Γ_without_the_LO_shift_by_a_learned_potential_in_cm⁻¹": 368, "lowest_phonon_among_the_waves_that_double_the_cell_(negative_if_imaginary)_by_a_learned_potential_in_cm⁻¹": 67, "most_imaginary_phonon_(negative_or_0_if_there_is_none)_by_a_learned_potential_in_cm⁻¹": 0, "top_of_the_phonon_spectrum_by_a_learned_potential_in_cm⁻¹": 375, "mean_phonon_frequency_by_a_learned_potential_in_cm⁻¹": 236, "ratio_of_the_lowest_phonon_gap's_upper_edge_to_its_lower_(1_if_there_is_no_gap)_by_a_learned_potential": 1, "zero-point_energy_by_a_learned_potential_in_meV_per_atom": 43.8, "vibrational_entropy_at_298_K_by_a_learned_potential_in_J/(K·mol_of_atoms)": 25.5, "harmonic_heat_capacity_at_298_K_by_a_learned_potential_in_J/(K·mol_of_atoms)": 22.2}, "structure": {"origin_choice": 2, "cell": {"a": 10.002}, "sites": [["Zn", "8a", 0.125, 0.125, 0.125], ["Cr", "16d", 0.5, 0.5, 0.5], ["S", "32e", 0.2596, 0.2596, 0.2596]], "relaxed_in": "r²SCAN", "starting_structure": "a measured one from the Crystallography Open Database"}, "notes_on_the_results": {"notes": ["Harmonic phonons in the learned potential PET-OMat, which learned PBE, from moving each atom in a supercell at least 14 Å across. The potential itself relaxed the crystal, to 18.05 Å³ per atom, and every value here is for that structure, which DFT didn't relax. The potential has no electric fields, so a polar insulator's LO–TO splitting is missing, and the top of its spectrum may be too low. PET-OMat takes no spins as input, and learned mostly from parallel ones.", "Stability: no mode is imaginary at the wavevectors that were calculated, and the interpolation finds none between them, though it can miss a weak instability to a uniform strain.", "At Γ the optical modes are at 115 (×3), 116 (×3), 129 (×3), 199 (×2), 233 (×3), 241 (×3), 247 (×2), 275 (×3), 286 (×3), 291 (×2), 294, 315 (×3), 328 (×3), 348 (×3), 361 and 368 cm⁻¹. The whole spectrum's top is 375 cm⁻¹.", "On the zone's boundary, where a wave doubles the cell, the lowest mode at each point is 67 cm⁻¹ at L and 84 cm⁻¹ at X. The softest has 41% of its kinetic energy on S, 35% on Cr and 25% on Zn, and moves the atoms mostly across the wavevector.", "The spectrum has no gap wider than 6 cm⁻¹.", "The mean frequency is 236 cm⁻¹. By element it is 136 for Zn, 229 for Cr and 264 for S. At 298 K the root-mean-square displacement along one axis is 0.098 Å for Zn, 0.078 Å for Cr and 0.083 Å for S.", "The zero-point energy is 43.8 meV per atom, and the vibrational free energy, with it, is 7 meV per atom at 298 K, −101 at 600 K and −302 at 1000 K. At 298 K the entropy is 25.5 and the heat capacity at constant volume 22.2 J/(K·mol of atoms), which is 89% of 3R. These leave out anharmonicity, thermal expansion and any part of the electrons or spins.", "Along (ζ, 0, 0), ζ = 0: 0 (×3), 115 (×3), 116 (×3), 129 (×3), 199 (×2), 233 (×3), 241 (×3), 247 (×2), 275 (×3), 286 (×3), 291 (×2), 294, 315 (×3), 328 (×3), 348 (×3), 361, 368; ζ = 1/2*: 54 (×2), 92, 109 (×2), 112, 119 (×2), 123, 142 (×2), 142, 187, 199, 212 (×2), 229, 240, 247, 254, 254 (×2), 259, 280 (×2), 285 (×2), 286, 287, 288, 306, 315 (×2), 323, 326 (×2), 337, 343 (×2), 345, 354, 369; ζ = 1: 84 (×2), 100 (×2), 118 (×2), 121 (×2), 166 (×2), 167 (×2), 169 (×2), 181 (×2), 225 (×2), 246 (×2), 272 (×2), 274 (×2), 277 (×2), 285 (×2), 291 (×2), 314 (×2), 320 (×2), 327 (×2), 336 (×2), 344 (×2), 352 (×2).", "Along (ζ, ζ, 0), ζ = 0: as above; ζ = 1/2*: 63, 78, 91, 106, 113, 115, 118, 128, 135, 138, 143, 168, 173, 195, 207, 210, 212, 241, 247, 247, 254, 266, 272, 273, 277, 284 (×2), 285, 289, 290, 311, 312, 316, 320, 328, 330, 332, 336, 340, 353, 356, 370; ζ = 1: 84 (×2), 100 (×2), 118 (×2), 121 (×2), 166 (×2), 167 (×2), 169 (×2), 181 (×2), 225 (×2), 246 (×2), 272 (×2), 274 (×2), 277 (×2), 285 (×2), 291 (×2), 314 (×2), 320 (×2), 327 (×2), 336 (×2), 344 (×2), 352 (×2).", "Along (ζ, ζ, ζ), ζ = 0: as above; ζ = 1/4*: 40 (×2), 88, 105 (×2), 117 (×2), 118, 125, 127, 144 (×2), 194 (×2), 222, 222 (×2), 239, 245 (×2), 257 (×2), 266, 278 (×2), 281, 285 (×2), 289 (×2), 300, 314 (×2), 323, 327 (×2), 337, 341 (×2), 348, 360, 372; ζ = 1/2: 67 (×2), 89 (×2), 116 (×2), 117, 121, 127, 167, 171 (×2), 174 (×2), 178, 219 (×2), 246 (×2), 247, 261, 270 (×2), 273, 274 (×2), 285 (×2), 289 (×2), 313 (×2), 314, 317, 326 (×2), 334 (×2), 338, 354, 363, 375."]}, "run_times": {"this_calculation": ["The learned potential PET-OMat, relaxation, and finite-displacement phonons in a supercell (112 atoms, 84 displacements): 57 s on 4 vCPUs (AMD EPYC).", "phonopy, phonon spectrum and thermal properties from given force constants (14 atoms): 2 s on 4 vCPUs (AMD EPYC).", "phonopy, phonon dispersion from given force constants (14 atoms): 2 s on 4 vCPUs (AMD EPYC).", "Together these used 4.1 vCPU-minutes."]}}